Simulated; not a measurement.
{"formula": "CaMg(CO3)2", "space_group": "R-3", "property": "the elastic constants, and the bulk, shear and Young's moduli", "method": {"name": "small strains, starting from the crystal as relaxed in LDA", "program": "our DFT code", "run_in": "LDA", "as_run": ["Our DFT code strained the relaxed crystal, in LDA."], "by_quantity": ["bulk modulus: LDA, Hill's mean"], "in_general": "The cell is strained slightly along each independent direction, its atoms are relaxed, and the elastic constants are read from the stresses, in the ground state's own method and magnetic order. The moduli are Hill's means for a dense polycrystal at 0 K. They say how a perfect crystal gives at first, and nothing of when it yields or breaks. Our DFT code, VASP or ABINIT gives the forces and stresses, and our own scripts fit the constants to them. Outside our DFT code they also relax the atoms, and they correct VASP's stress for its cutoff."}, "notes": ["Our DFT code strained the relaxed crystal, in LDA."], "structure": {"cell": {"a": 4.761, "c": 15.506}, "sites": [["Ca", "3a", 0, 0, 0], ["Mg", "3b", 0, 0, 0.5], ["C", "6c", 0, 0, 0.2429], ["O", "18f", 0.0324, 0.2836, 0.2439]], "relaxed_in": "LDA", "starting_structure": "a measured one from the Crystallography Open Database"}, "values": {"bulk_modulus_in_GPa": 108, "shear_modulus_in_GPa": 49, "Young's_modulus_in_GPa": 128}, "notes_on_the_results": {"notes": ["Elastic constants in GPa (atoms relaxed under strains of about 1%, x along a and y in the plane of a and b): C₁₁ = 226, C₁₂ = 81.2, C₁₃ = 71.9, C₃₃ = 121, C₄₄ = 45.7, C₁₄ = 24.4, C₁₅ = −14.4.", "A polycrystal, by Hill's mean: bulk modulus 108 GPa, shear modulus 48.9 GPa, Young's modulus 128 GPa, Poisson's ratio 0.30."]}, "run_times": {"this_calculation": ["Our DFT code, LDA relaxation in a fixed cell for the elastic constants, 4 runs (10 atoms, 196 k-points): from 11 s (4 steps) to 22 s (5 steps) on 16 vCPUs (Intel Xeon), summing to 61 s."]}}